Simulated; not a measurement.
{"formula": "CeCr4S8", "space_group": "R-3m", "property": "effective masses", "method": {"name": "r²SCAN without spin–orbit coupling or phonons, as the bare bands' conductivity masses, averaged over each edge's carriers at 300 K", "program": "The DFT code and BoltzTraP2 26.3.1"}, "notes": ["A carrier's mass is the harmonic mean over directions.", "The distance to the next band is the least at one k-point, among the states within 0.1 eV of the edge.", "A density-of-states mass is that of one band with both spins which would hold as many carriers.", "The moments are held in their order, which a real crystal may have lost at 300 K. Another order, even of nearly the same energy, can halve or double a heavy mass.", "Values are capped at 50 mₑ. A heavier mass is only rough, and the interpolation's noise can make it far too light.", "Coordinates of k are in the reciprocal axes of the conventional cell.", "The remaining notes are on the crystal's structure and ground state.", "r²SCAN leaves the 4f electron of trivalent Ce at the Fermi level, which can make an insulator a metal. A partly filled 4f shell has several states in r²SCAN, and a calculation can end in one that is up to 0.1 eV per atom above the lowest.", "Beside the open 4f shell of trivalent Ce, Eu or Yb, the gap in r²SCAN usually opens at the 4f levels, and was 4 to 8 times too narrow in our tests on five oxides.", "r²SCAN can choose the wrong magnetic order, or give one to a crystal that really has none."], "caution": "Some of these results are doubtful; see the notes after them.", "values": {"electron_mass_mₑ": "over 50", "electron_masses_by_direction_mₑ": {"in the ab plane": "over 50", "along c": "over 50"}, "electron_density_of_states_mass_mₑ": 22, "effective_density_of_conduction_states_at_300_K_per_cm3": 2.6e+21, "conduction_bottom_at": "Γ", "distance_to_the_next_conduction_band_of_its_spin_eV": 0.07, "distance_to_the_conduction_bottom_of_the_other_spin_eV": 0.32, "hole_mass_mₑ": 3.6, "hole_masses_by_direction_mₑ": {"in the ab plane": 2.7, "along c": 12}, "hole_density_of_states_mass_mₑ": 8.2, "effective_density_of_valence_states_at_300_K_per_cm3": 5.9e+20, "valence_top_at": "near k = (0, 0.55, 0.54)", "distance_to_the_next_valence_band_of_its_spin_eV": 0.0, "distance_to_the_valence_top_of_the_other_spin_eV": 0.25}, "structure": {"cell": {"a": 6.956, "c": 18.807}, "sites": [["Ce", "3a", 0, 0, 0], ["Cr", "3b", 0, 0, 0.5], ["Cr", "9d", 0.5, 0, 0.5], ["S", "6c", 0, 0, 0.2359], ["S", "18h", 0.1641, 0.8359, 0.5711]], "relaxed_in": "r²SCAN", "starting_structure": "a calculated one from the Alexandria database"}, "ground_state": {"method": "r²SCAN", "program": "dft", "energy_above_hull_meV_per_atom": 43, "magnetic_order": "ferrimagnetic", "kind_of_order_is_decided_in_this_method": false}, "notes_on_the_results": {"notes": ["Electrons, whose edge lies at Γ: 330 mₑ in the ab plane and 140 along c, with a harmonic mean of 220. Their density-of-states mass, that of one band with both spins which would hold as many carriers as all their valleys do, is 22.0 mₑ. At the edge's own wavevector, the next band of its spin lies 0.23 eV higher. Among the states within 0.1 eV of the edge, that vertical distance falls to about 0.07 eV. The other spin's edge lies about 0.32 eV higher.", "HSE06 leaves no gap, so the real crystal may be a semimetal without these band edges.", "The conduction band may be cerium's 4f, which r²SCAN misplaces."], "on_the_method": {"known_error": "We have no test on magnets or on bands as narrow as its electrons' and holes', whose masses depend strongly on the functional, and whose real carriers often hop as small polarons."}}, "run_times": {"this_property": ["r²SCAN single point with band energies, 6 runs (13 atoms, 200 k-points, spin-polarised): from 12 s (bands at 2 k-points) to 41 s (bands at 320 k-points) on 16 vCPUs (Intel Xeon), summing to 2.7 min.", "BoltzTraP2, band interpolation and Boltzmann transport (13 atoms, 18 bands, 449 irreducible k-points): 8 s on 4 vCPUs (AMD EPYC).", "Together these used 44 vCPU-minutes."]}}